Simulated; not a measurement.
{"property": "capture of carriers at a defect's level", "host": "β-Si₃N₄", "formula": "Si3N4", "space_group": "P6_3/m", "defect": "an interstitial H", "symbol": "H_i", "level": "(+1/0)", "method": "Every value is calculated by DFT, and not measured, in our plane-wave PAW DFT code. Each is under its method's name: the screened hybrid HSE06; DD-r²SCAN, which is r²SCAN with a share of 1/ε∞ = 0.248 of unscreened exact exchange; the middle-range hybrid HISS; or plain r²SCAN, whose gap is too narrow. The cell has 168 sites, on r²SCAN's lattice, with one mean-value k-point and smooth cutoffs centred on 480 eV (HSE06 and HISS) and 510 eV (DD-r²SCAN and r²SCAN). Each charge's start came from a search of many sites, shapes and spins in r²SCAN and HSE06, on an earlier build. HSE06 relaxed those starts. To find two states that a downhill path joins, one charge's structure is then given the other charge and relaxed. Each method relaxed both states at those spins, and followed each along the line through the minima, with closed shells kept unpolarised. Lower electronic states were searched for at both minima's structures, and not at the other points. The points take a looser SCF tolerance than the default, which moved a test's energy by under 0.2 meV. Where the carrier leaves its orbital on the defect, the difference of the two curves is extended as a straight line. Levels have Kumagai and Oba's correction (Phys. Rev. B 89, 195205), and count from that method's own band edges. The ions beyond the cell are added, as a second vibration that a point charge displaces, to the relaxation energies, Huang–Rhys factors, light, barriers and cross-sections. Cross-sections follow Alkauskas, Yan and Van de Walle (Phys. Rev. B 90, 075202), on each method's anharmonic curves. All take HSE06's electron–phonon coupling with the bands within 26 meV of the edge, uncorrected for the cell's charge, and a point charge's Sommerfeld factor at HSE06's harmonic mean mass. That analysis is by our own code. There is no spin–orbit coupling, dispersion term, vibrational entropy or narrowing of the gap by vibrations.", "lab_check": {"result": "This kind missed most of the marks that were set before it was compared with measurements. Only its levels passed. The figures are HSE06's, mostly for Si, Ge and GaN, and no gate oxide or silicon nitride was checked.", "levels": "Passed in HSE06 and DD-r²SCAN, and missed in the other two. 55 of 57 were found, and missed by 0.13 eV on average (10% of the gap), and by up to 0.67. DD-r²SCAN's missed by 0.13, HISS's by 0.18 and r²SCAN's by 0.28. Differences within a host missed by 0.14 eV, which is 90% of their mean size, though those over 0.2 eV had the right sign in 93% of pairs. The only three in oxides (Ga₂O₃ and ZnO) were all about 0.4 eV too shallow (34 to 71% of their depth). HSE06's gaps of GaN and AlN are 8% too narrow, and the other hybrids' 5 to 16% too wide. Oxides' gaps may be further off.", "relaxation_energies": "Missed. 20 were too large by 0.17 eV on average (53% of the measured mean), as an offset and not a factor, and the other hybrids' were larger still. In GaN about 0.07 eV of that comes from how the measured ones are defined. Changes within a host were good to 28%, and those over 0.1 eV had the right sign in 96% of pairs. Ten phonon energies were 37% too low, largely as they leave out the ions beyond the cell.", "light": "Missed. All 16 energies were too low, by 0.45 eV on average (17%; DD-r²SCAN's missed by 12% and HISS's by 11%) and by up to 1.3 in ZnO, though changes over 0.2 eV within a host all had the right sign. Ten widths in GaN were within 11% on average, but their order was unreliable.", "cross_sections": "Missed badly. 30 of 44 got a value. The 16 that release under three times their relaxation energy were off by a median factor of 10, and by up to 10⁵. The other 14 were off by a median factor of about 6,000, and by up to 10¹⁰ or more, nearly all too low, as were all 7 at attractive centres.", "barriers": "Missed. The cross-sections' own had a value for only 11, which missed by 0.02 eV on average, or as much as their size. Of the 16 classical barriers on the curves, 8 were under 0.1 eV, and the rest were 0.12 to 2.3 eV. So a high barrier or a small cross-section here doesn't show that the real capture is slow."}, "known_error": "A random sample, of 69 levels of 25 defects, was repeated in HSE06 in a cell about twice as large, at one k-point. In gaps over 2 eV the levels moved by 0.3% of the gap on average, the relaxation energies by 1.5% of their mean and the barriers by 5% of theirs. In narrower gaps those were 1.3%, 7% and 27%, the last mostly in a few cases. Cross-sections typically moved under twofold, but at worst by over 10⁵ (in Ge). By the later, fuller set of those repeats, about one in nine distances between the minima, and one in seven Huang–Rhys factors, moved by 10% or more. Searching 26 crossings in all coordinates changed their barriers by about 20% of their mean, and lowered 5 by over 0.1 eV. In a small cell, VASP's HSE06 repeated 172 sums of the two relaxation energies to 0.3% of their mean in the wider gaps, and to 0.5% in the narrower. In one more it ended in another electronic state, and was 55% higher. A barrier that rests on an extended curve is rough. Searching 61 defects again, with three times the random moves, found a lower state at 7 of their 183 stable charges (4%).", "definitions": "Q is the mass-weighted distance along the straight line from the higher charge's minimum (x = 0) to the lower's (x = 1). A charge's relaxation energy is its energy at the other's structure above its own minimum. Its phonon energy is from the cell's curvature along Q about that minimum, and its Huang–Rhys factor counts the phonons in its relaxation. A barrier on the curves is the least classical energy at which the two states meet, with the carrier at its band's edge. Tunnelling or a crossing off the line can make a real activation energy far lower, and a repulsive centre's field adds to it. Marcus's is (released − λ)²/4λ, for the mean relaxation energy λ, where the two are within twofold. A capture is inverted if it releases more than the final charge's relaxation energy. Light's energies are vertical ones, between the level and that band's edge. They're given where they lie in the gap and both charges keep the carrier on the defect, and don't show that it glows. A width is at half height, for a Gaussian. It takes one vibration along the line for all those in the cell, and so is narrower than they would give wherever soft and stiff ones both take part. A cross-section is for direct capture by many phonons alone, into one final structure, and is the coefficient over √(3kT/m), with the density-of-states mass. It leaves out capture through excited or hydrogen-like states, other vibrations, Auger capture and light, so a real one can be far larger. The carrier is taken to be in its band, though many oxides trap holes by themselves. A host's atom between the sites, with an empty site beside it, has sometimes just swung aside by about 1 Å, with its bonds whole. A small v is a vacancy.", "band_gap_eV": {"HSE06": 5.77, "DD-r²SCAN": 6.95, "HISS": 6.62, "r²SCAN": 4.99}, "level_above_valence_band_eV": {"HSE06": 5.27, "DD-r²SCAN": 5.85, "HISS": 5.92, "r²SCAN": 4.58}, "distance_between_the_minima_u½Å": {"HSE06": 2.01, "DD-r²SCAN": 2.05, "HISS": 2.02, "r²SCAN": 2.03}, "longest_move_of_an_atom_Å": {"HSE06": 0.18, "DD-r²SCAN": 0.19, "HISS": 0.19, "r²SCAN": 0.18}, "part_of_each_relaxation_energy_from_ions_beyond_the_cell_eV": 0.21, "states": [{"charge": 1, "net_spin_μB": 0, "structure_in_HSE06": "One H lies between the sites, with 1 N at 1.07 Å.", "relaxation_energy_eV": {"HSE06": 1.81, "DD-r²SCAN": 1.98, "HISS": 1.99, "r²SCAN": 1.82}, "phonon_energy_meV": {"HSE06": 58, "DD-r²SCAN": 59, "HISS": 60, "r²SCAN": 57}, "Huang_Rhys_factor": {"HSE06": 29.0, "DD-r²SCAN": 31.0, "HISS": 31.0, "r²SCAN": 30.0}}, {"charge": 0, "net_spin_μB": 1, "structure_in_HSE06": "One H lies between the sites, with 1 N at 1.07 Å.", "relaxation_is_a_rough_one_from_an_extended_curve_in": "HSE06, DD-r²SCAN, HISS and r²SCAN", "relaxation_energy_eV": {"HSE06": 1.22, "DD-r²SCAN": 1.2, "HISS": 1.11, "r²SCAN": 1.21}, "phonon_energy_meV": {"HSE06": 50, "DD-r²SCAN": 54, "HISS": 54, "r²SCAN": 49}, "Huang_Rhys_factor": {"HSE06": 22.0, "DD-r²SCAN": 20.0, "HISS": 18.0, "r²SCAN": 22.0}}], "electron_capture": {"reaction": "H_i(+1) + e⁻ → H_i(0)", "centre": "attractive", "energy_released_eV": {"HSE06": 0.5, "DD-r²SCAN": 1.1, "HISS": 0.7, "r²SCAN": 0.4}, "barrier_rests_on_an_extended_curve_in": "HSE06, DD-r²SCAN, HISS and r²SCAN", "barrier_on_the_curves_eV": {"DD-r²SCAN": 0.0, "HISS": 0.06}, "Marcus's_barrier_eV": {"HSE06": 0.17, "DD-r²SCAN": 0.04, "HISS": 0.12, "r²SCAN": 0.2}, "absorbed_light_that_frees_the_carrier_eV": {"HSE06": 2.31, "DD-r²SCAN": 3.08, "HISS": 2.69, "r²SCAN": 2.22}, "doubts_on_the_cross_section": "An attractive centre often captures much faster through its hydrogen-like states. A value over 6.0e-14 cm² passes what s-wave scattering allows at 300 K, so it only shows that the capture is very fast.", "direct_multiphonon_cross_section_at_300_K_cm²": {"HSE06": 6.7e-15, "DD-r²SCAN": 3.6e-13, "HISS": 7.6e-14, "r²SCAN": 2.3e-15}, "its_range_among_the_hybrids_in_decades": 1.7, "in_HSE06": {"coupling_eV_per_u½Å": 0.059, "coupling_taken_at": "H_i(0)", "Sommerfeld_factor_at_300_K": 14.0, "coefficient_at_300_K_cm³_per_s": 9.3e-08, "cross_section_cm²": {"150 K": 6.7e-15, "450 K": 8.4e-15}, "its_activation_energy_near_300_K_eV": 0.01}}, "hole_capture": {"reaction": "H_i(0) + h⁺ → H_i(+1)", "centre": "neutral", "energy_released_eV": {"HSE06": 5.27, "DD-r²SCAN": 5.85, "HISS": 5.92, "r²SCAN": 4.58}, "Marcus's_barrier_eV": {"HSE06": 2.33, "DD-r²SCAN": "over 2.5", "HISS": "over 2.5", "r²SCAN": 1.56}, "emitted_light_eV": {"HSE06": 3.46, "DD-r²SCAN": 3.87, "HISS": 3.93, "r²SCAN": 2.77}, "its_width_at_0_K_eV": {"HSE06": 0.86, "DD-r²SCAN": 0.89, "HISS": 0.9, "r²SCAN": 0.86}, "direct_multiphonon_cross_section_at_300_K_cm²": {"HSE06": "under 1e-24", "DD-r²SCAN": "under 1e-24", "HISS": "under 1e-24", "r²SCAN": "under 1e-24"}, "in_HSE06": {"coupling_eV_per_u½Å": 0.0065, "coupling_taken_at": "H_i(0)", "Sommerfeld_factor_at_300_K": 1.0}}, "agreement_between_methods": {"the_level_lies": {"in the gap's upper half": "HSE06, DD-r²SCAN, HISS and r²SCAN"}, "the_lower_barrier_on_the_curves_is": {"the electron's": "HSE06, DD-r²SCAN, HISS and r²SCAN"}, "the_electron's_capture_is": {"not inverted": "HSE06, DD-r²SCAN, HISS and r²SCAN"}, "the_hole's_capture_is": {"inverted": "HSE06, DD-r²SCAN, HISS and r²SCAN"}, "range_of_λ_among_the_hybrids_as_percent_of_its_mean": 5}, "atoms_in_HSE06": {"orbital_that_takes_the_carrier": "By Löwdin's projections at x = 0.5 and one k-point, which can make like atoms differ, it has 21% on Si1 (mostly p), 19% on Si4 (mostly p) and 6% on N3 (mostly s), and 6% on the half of the atoms that is furthest from the defect.", "bonds_and_near_distances_that_change_most_Å_from_+1_to_0": ["Si1–Si4 2.93 → 2.60", "Si4–N7 1.720 → 1.816", "Si1–N6 1.706 → 1.799", "N3–Si5 1.748 → 1.702", "N4–Si6 1.743 → 1.711", "Si2–N1 1.831 → 1.803", "Si7–N5 1.742 → 1.714"], "columns": "atom | place at x = 0, in Å from the defect's middle | move to x = 1, in Å | moments at x = 0 and 1, in μB | Bader charges likewise", "nearest_atoms": ["H1 | 0.00 0.00 0.00 | 0.02 0.04 -0.01 | 0.00 0.03 | 0.46 0.46", "N1 | 0.00 0.00 -1.07 | -0.01 0.05 -0.01 | 0.00 0.05 | -2.14 -2.17", "N2 | 0.00 0.00 1.64 | -0.01 0.04 0.02 | 0.00 0.04 | -2.35 -2.37", "Si1 | -0.21 -1.81 -1.22 | 0.07 0.02 0.17 | 0.00 0.21 | 3.18 2.93", "Si2 | -1.46 1.09 -1.22 | -0.01 0.01 0.00 | 0.00 0.02 | 3.18 3.18", "Si3 | 1.68 0.72 -1.22 | -0.01 0.01 0.00 | 0.00 0.01 | 3.18 3.18", "Si4 | -0.21 -1.75 1.72 | 0.06 0.01 -0.17 | 0.00 0.20 | 3.19 2.98", "N3 | -1.02 -2.22 0.25 | -0.15 -0.05 0.00 | 0.00 0.10 | -2.39 -2.52", "N4 | 1.38 -2.43 -1.21 | 0.04 -0.06 -0.03 | 0.00 0.06 | -2.39 -2.43", "N5 | 1.38 -2.42 1.70 | 0.03 -0.05 0.03 | 0.00 0.05 | -2.39 -2.42", "N6 | -1.02 -2.22 -2.66 | 0.04 0.01 0.08 | 0.00 0.00 | -2.39 -2.38", "N7 | -1.02 -2.21 3.16 | 0.04 0.01 -0.07 | 0.00 0.00 | -2.39 -2.38", "Si5 | -2.44 -3.25 0.25 | -0.10 -0.04 0.00 | 0.00 0.03 | 3.19 3.19", "Si6 | 2.22 -2.88 -2.67 | 0.01 -0.03 -0.02 | 0.00 0.02 | 3.19 3.19", "Si7 | 2.22 -2.87 3.16 | 0.01 -0.02 0.01 | 0.00 0.02 | 3.19 3.19"]}, "curves_in_HSE06": {"columns": "x | Q in u½Å | the cell's energy in eV above its own minimum, of H_i(+1) | of H_i(0). Brackets mark a point that the curve leaves out, as one charge's electrons are changing their state there or before it, and a dash one that wasn't obtained.", "points": ["-1.27 | -2.55 | 2.600 | –", "-0.93 | -1.87 | 1.401 | –", "-0.61 | -1.23 | 0.601 | (1.084)", "-0.30 | -0.59 | 0.140 | (0.643)", "0.00 | 0.00 | 0.000 | (0.491)", "0.25 | 0.50 | 0.100 | (0.410)", "0.50 | 1.00 | 0.401 | 0.234", "0.75 | 1.50 | 0.902 | 0.068", "1.37 | 2.75 | 3.003 | 0.186", "1.65 | 3.31 | 4.364 | 0.621", "1.96 | 3.92 | 6.088 | 1.417", "2.27 | 4.54 | 8.084 | 2.616"]}, "host_crystal": {"primitive_cell_Å": ["0.0000 0.0000 -2.9061", "3.8027 -6.5865 0.0000", "-7.6055 0.0000 0.0000"], "supercell_matrix": [[0, 2, 1], [0, 1, -1], [-4, -1, 0]], "nearest_image_Å": 13.2, "means_over_directions_in_r²SCAN": {"optical_permittivity": 4.02, "static_permittivity": 7.75, "mean_longitudinal_optical_phonon_meV": 130}, "masses_of_one_band_and_valley_in_HSE06": {"electron": {"density_of_states": 0.71, "harmonic_mean": 0.47}, "hole": {"density_of_states": 1.0, "harmonic_mean": 0.96}}}, "notes_on_the_results": {"notes_with_values_in_HSE06_unless_they_name_another_method": ["This H_i(0) lies 1.31 eV above the lowest that was found at that charge, and so is metastable. The level between the two charges' lowest states is at 3.96 eV from the valence band's edge.", "H_i(0) is never the lowest charge (a negative U), by at least 0.63 eV: +1 and -1 are equal at 3.33 eV from the valence band's edge."]}, "run_times": ["HSE06 relaxation and search for lower electronic states in our DFT code, 4 runs (169 atoms): 17 to 24 s each on one H200.", "HSE06 in our DFT code: both charges' relaxations, the points of both curves, and the searches for lower electronic states (169 atoms): 121 s on one H200.", "HSE06 relaxation of the perfect supercell, and band edges in the primitive cell, in our DFT code (168 atoms): 27 s on one H200.", "HSE06 electron–phonon couplings with the band edges in our DFT code (169 atoms): 63 s on one H200.", "DD-r²SCAN in our DFT code: both charges' relaxations, the points of both curves, and the searches for lower electronic states (169 atoms): 157 s on one H100.", "DD-r²SCAN relaxation of the perfect supercell, and band edges in the primitive cell, in our DFT code (168 atoms): 17 s on one H200.", "HISS in our DFT code: both charges' relaxations, the points of both curves, and the searches for lower electronic states (169 atoms): 197 s on one H200.", "HISS relaxation of the perfect supercell, and band edges in the primitive cell, in our DFT code (168 atoms): 37 s on one H200.", "r²SCAN in our DFT code: both charges' relaxations, the points of both curves, and the searches for lower electronic states (169 atoms): 250 s on 32 vCPUs (AMD EPYC).", "r²SCAN relaxation of the perfect supercell, and band edges in the primitive cell, in our DFT code (168 atoms): 12 s on 32 vCPUs (AMD EPYC)."]}